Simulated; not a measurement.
{"reaction": "[WO₂(OH)₂(H₂O)₂] + H₄SiO₄ ⇌ [WO₂(H₃SiO₄)(OH)(H₂O)₂] + H₂O", "what": "Exchange of hydroxide, oxide or water for H₄SiO₄, to give W(VI) with 1 × silicate, at a net charge of 0", "ligand": {"name": "silicate", "as_a_neutral_molecule": "H₄SiO₄", "SMILES_without_its_movable_protons,_and_with_its_donors_numbered": "[O-:1][Si]([O-:2])([O-:3])[O-:4]"}, "about": "An equilibrium in water at 25 °C and infinite dilution, of the sort that decides what wet etches, cleans and polishes dissolve and keep in solution. A complex here has one central atom, and is given in its lowest form found, with whatever number of bound waters that has. Ions and ligands are crossed to fill series, so many of these species would really precipitate, polymerise or react further, or form too slowly to be seen, and none of that is considered.", "series": ["Exchange of hydroxide, oxide or water for H₄SiO₄, to give M(VI) with 1 × silicate, at a net charge of 0", "Exchange of hydroxide, oxide or water for L, with a charge of 0, to give W(VI) with 1 × L, at a net charge of 0", "Exchange of hydroxide, oxide or water for H₄SiO₄, to give W(VI) with n × silicate, at a net charge of 0", "Exchange of hydroxide, oxide or water for H₄SiO₄, to give W(VI) with 1 × silicate, at a net charge of q"], "method": {"solvent": "There are two models of the water, both inside a continuum. The fuller one gives each solute 12 explicit outer waters, beyond any that are bound to its centre. The other has no outer waters. The continuum has no hydrogen bonds, and hydrates small or highly charged ions too weakly, so without outer waters a reaction that neutralises charge is often too favourable by many powers of ten.", "structures": "The learned potential OrbMol-v2, with a cheap continuum and corrections from DFT, searched the number of bound waters, the donors, the protons' places, the shape and the conformation. The lowest forms were then relaxed in B3LYP-D4 by PySCF, in C-PCM water with SMD's radii, with def2-SVP on H to F, def2-TZVP on heavier atoms (less the main groups' f functions), and diffuse functions on N, chalcogens and halogens. They were ranked by their free energy in ωB97M-V, the main method, less 8 kJ/mol for each bound water, which is our estimate of its gain from outer waters. The lowest was given outer waters, as were any close second and any likely form with one or two more bound waters, which may last only among outer ones. The lowest of those was then taken, by that method and the potential's vibrations, or by DFT's own where those were in doubt. It's used in every method. The model with no outer waters uses the form from which that cluster was begun, which needn't be its own lowest. Except under its clusters, a species is described below as it is with no outer waters.", "outer_waters": "The learned potential searched about 250 arrangements of the outer waters on that form, and B3LYP-D4 relaxed the whole of the likeliest cluster in which the solute keeps its protons and ligands. Its vibrations are from one-sided differences of DFT's forces, less the potential's estimate of their anharmonic error. A solute X has the chemical potential of X(H₂O)₁₂, less that of (H₂O)₁₂ at a twelfth of the liquid's concentration. One minimum so stands for the liquid's many arrangements. Bound waters may come off as it relaxes, which leaves more than 12 outer ones, and those further ones are subtracted at water's own chemical potential. The solute's conformation isn't searched again among the waters, so it may keep an inner hydrogen bond that they would really open. A free ligand, or an ion with only water's ligands, usually has the mean of two or three independent searches. Any CCSD(T) value with outer waters is ωB97M-V's, plus what CCSD(T) changes in the reaction without them, in which each proton is for this counted as H₃O⁺ less H₂O. There is none if a species has another form among the waters.", "free_energies": "All methods share the terms for nuclear motion: a rigid rotor with B3LYP-D4's unscaled harmonic vibrations, from differences of its forces, with Grimme's free-rotor entropy for modes under about 100 cm⁻¹. Small imaginary wavenumbers, which waters' nearly free turns often give, count as real. The terms include the spin's multiplicity and the symmetry number, which for a complex and its clusters is that of its donors on the nearest ideal polyhedron, halved if it's chiral and its ligand isn't. A linear complex has the whole molecule's, if that is larger. Other forms, conformers and orbital degeneracy aren't counted. Solutes are at 1 mol/L, and water is the pure liquid.", "stand_ins": "So it searched again, with a closed-shell element standing in for the centre, for the outer waters of [WO₂(OH)₂(H₂O)₂], and for the outer waters of [WO₂(H₃SiO₄)(OH)(H₂O)₂]. DFT relaxed both results with the real element, and the second was taken if it was clearly lower or a new form.", "energies": "Final energies are single points by PySCF, in the def2-TZVPD basis with density fitting, in SMD's continuum of water at 25 °C, with SMD18's radii for Br and I and at least 2 Å for each metal. Elements past Kr have def2's scalar-relativistic core potentials, and there is no other relativity, no spin–orbit coupling and no counterpoise correction. The second continuum is C-PCM, with 1.2 times the van der Waals radii (1.32 Å for H, and at least 2.4 Å for metals) and no surface tensions. The values in a vacuum are on the same structures. There most ions with two or more negative charges don't bind their last electrons, which only the basis holds in. CCSD(T) is a composite estimate of its basis limit in a vacuum, with ωB97M-V's solvation energy added: Hartree–Fock in quadruple zeta, MP2's correlation extrapolated from triple and quadruple zeta (both by PySCF), and Psi4's DLPNO-CCSD(T) less its local MP2 in triple zeta, with its normal cut-offs, but for a tight one on pairs and looser ones on triples. The bases are jun-cc-pV(n+d)Z for H, B to F and Al to Cl, cc-pwCVnZ for the d block, and aug-cc-pwCVnZ less its highest diffuse shell for the heavier p block, with core potentials from Cu on. The d block's outer cores and the heavier p block's d shells are correlated, and other cores are frozen. On 14 small reactions of ours, the local approximation was 0.014 eV (0.6% of their mean size) from canonical CCSD(T) on average, and at most 0.04 eV (3%), and bound every complex a little too weakly. The local approximation can err more for a metal's oxo ions than for other species. On seven such reactions it was within 0.04 eV of canonical CCSD(T) for four, and off by 1.0, 2.2 and 2.3 powers of ten for the rest, the last being for HMnO₄'s pKa with no outer waters, which it puts at −2.0 against the canonical −4.3 (about 50% off).", "water": "With outer waters, a water molecule's chemical potential is the step from (H₂O)₁₂ to (H₂O)₁₃, by the means of about 16 searches of each. Without them, it's that of one molecule in the continuum, at 55.34 mol/L.", "properties": "Charges, spins and Wiberg's bond orders are of ωB97M-V's orbitals in SMD, in intrinsic atomic orbitals that are built on the free atoms' Hartree–Fock orbitals. The frontier levels are that calculation's too, where the lowest empty one is often a diffuse state, and the dipole is about the centre of mass.", "tests": "Of 464 species that were searched again with twice the starts, 13 came out over 14 kJ/mol lower with outer waters, which is 2.5 powers of ten in a constant, and 13 as much higher. The largest fall was 25 kJ/mol. Of 925 searches of outer waters on ions that had several, 1 ended over 25 kJ/mol above their middle one, or the lower of two. Such a stray is left out, but wouldn't be noticed in a complex with a ligand, which nearly always has only one. In 189 reactions with no outer waters, ωB97M-V/def2-QZVPPD was 2.9 kJ/mol from the main method on average (4.2% of their free energies' mean size). In 189 reactions with no outer waters, ωB97M-V by Psi4 was 0.9 kJ/mol from the main method on average (1.3% of their free energies' mean size).", "runs": "The runs below include those on rival forms, whose warnings needn't apply to the forms that are used."}, "results": [{"model": "with 12 outer waters", "equation": "[WO₂(OH)₂(H₂O)₂] + H₄SiO₄ ⇌ [WO₂(H₃SiO₄)(OH)(H₂O)₂] + H₂O", "known_error": "We found too few measured constants of this sort to check it. As a rough guide, this is the check of our binding constants. Against 553 binding constants that were measured, or follow from measured constants, ωB97M-V's values with 12 outer waters were 2.5 powers of ten off on average (50% of their mean size), with a mean error of +1.8.", "scatter": "Independent searches of one solute's outer waters scatter by about 6 kJ/mol, which here is a standard deviation of about 1.3 in the value.", "log₁₀ K of exchange": {"ωB97M-V": 0.7, "PBE0-D3(BJ)": 0.9, "r²SCAN-D4": -0.3, "CCSD(T)": 0.8}, "agreement": "The 4 methods differ in sign, and span 1.2. They share the structures and the model of the water, whose errors aren't in that spread."}, {"model": "with no outer waters", "equation": "[WO₂(OH)₂(H₂O)₂] + H₄SiO₄ ⇌ [WO₂(H₃SiO₄)(OH)(H₂O)₂] + H₂O", "known_error": "We found too few measured constants of this sort to check it. As a rough guide, this is the check of our binding constants. Against 553 binding constants that were measured, or follow from measured constants, ωB97M-V's values with no outer waters were 9.3 powers of ten off on average (185% of their mean size), with a mean error of +9.3.", "log₁₀ K of exchange": {"ωB97M-V": 1.7, "PBE0-D3(BJ)": 2.0, "r²SCAN-D4": 1.7, "LC-ωPBE-D3(BJ)": 2.2, "CCSD(T)": 1.9}, "agreement": "The 5 methods agree in sign, and span 0.5, or 29% of ωB97M-V's value. They share the structures and the model of the water, whose errors aren't in that spread.", "in_another_continuum": {"ωB97M-V in C-PCM": 2.8}}], "free_energy's_parts_kJ_per_mol": {"ωB97M-V energy in a vacuum": -45.7, "ωB97M-V SMD solvation": 8.7, "B3LYP-D4 nuclear motion, with spin and symmetry": 27.2, "total with no outer waters": -9.8, "ωB97M-V change to the model with outer waters": 5.9, "total with 12 outer waters": -4.0}, "species": [{"species": "[WO₂(OH)₂(H₂O)₂]", "spin": "singlet", "coordination_number": 6, "shape": "distorted octahedral", "opposite_each_other": ["H₂O and O", "H₂O and O"], "bonds_to_the_centre": [{"donor": "O", "B3LYP-D4_lengths_Å": [1.736, 1.736], "ωB97M-V_bond_orders": [1.66, 1.66]}, {"donor": "OH", "B3LYP-D4_lengths_Å": [1.942, 1.942], "ωB97M-V_bond_orders": [0.75, 0.75]}, {"donor": "H₂O", "B3LYP-D4_lengths_Å": [2.368, 2.371], "ωB97M-V_bond_orders": [0.2, 0.2]}], "ωB97M-V_charges_e": {"W": 2.06, "O, on average": -0.73, "OH, on average": -0.44, "H₂O, on average": 0.14}, "most_positive_proton": {"on": "O", "ωB97M-V_charge_e": 0.435, "B3LYP-D4_bond_length_Å": 0.972}, "ωB97M-V_levels_eV": {"highest filled": -10.735, "lowest empty": 0.649}, "ωB97M-V_dipole_D": 15.81, "ωB97M-V_SMD_solvation_energy_kJ_per_mol": -199.1, "CCSD_T1_diagnostic": 0.0209, "B3LYP-D4_zero_point_energy_kJ_per_mol": 213.3, "symmetry_number": 2, "searched": {"relaxations by the learned potential": 264, "constitutions ranked by DFT": 16, "forms that DFT began to relax": 6}, "other_forms": [{"form": "[WO₂(OH)₂(H₂O)]", "spin": "singlet", "shape": "trigonal bipyramidal", "donors": {"O": 2, "OH": 2, "H₂O": 1}, "free_energy_above_it_with_no_outer_waters_kJ_per_mol": {"ωB97M-V": 1.0, "PBE0-D3(BJ)": -3.0, "r²SCAN-D4": 3.3, "LC-ωPBE-D3(BJ)": -0.4}}, {"form": "[WO₂(OH)₂]", "spin": "singlet", "shape": "tetrahedral", "donors": {"O": 2, "OH": 2}, "free_energy_above_it_with_no_outer_waters_kJ_per_mol": {"ωB97M-V": 2.8, "PBE0-D3(BJ)": -4.5, "r²SCAN-D4": 8.2, "LC-ωPBE-D3(BJ)": -1.0}}], "its_clusters_with_outer_waters": [{"hydrogen_bonds_given_to_the_outer_waters": 6, "hydrogen_bonds_taken_from_them": 5, "ωB97M-V_charge_on_them_e": 0.2, "B3LYP-D4_bonds_to_the_centre_Å": {"O": [1.749, 1.761], "OH": [1.928, 1.93], "H₂O": [2.247, 2.318]}, "ωB97M-V_chemical_potential_less_that_with_no_outer_waters_kJ_per_mol": -12.8}, {"hydrogen_bonds_given_to_the_outer_waters": 4, "hydrogen_bonds_taken_from_them": 5, "ωB97M-V_charge_on_them_e": 0.04, "B3LYP-D4_bonds_to_the_centre_Å": {"O": [1.741, 1.744], "OH": [1.932, 1.949], "H₂O": [2.291, 2.396]}, "ωB97M-V_chemical_potential_less_that_with_no_outer_waters_kJ_per_mol": 10.9}, {"hydrogen_bonds_given_to_the_outer_waters": 6, "hydrogen_bonds_taken_from_them": 6, "ωB97M-V_charge_on_them_e": 0.17, "B3LYP-D4_bonds_to_the_centre_Å": {"O": [1.741, 1.758], "OH": [1.93, 1.941], "H₂O": [2.297, 2.316]}, "ωB97M-V_chemical_potential_less_that_with_no_outer_waters_kJ_per_mol": -12.2}]}, {"species": "H₄SiO₄", "spin": "singlet", "the_ligands'_movable_protons_are_on": {"O": 4}, "most_positive_proton": {"on": "O", "ωB97M-V_charge_e": 0.428, "B3LYP-D4_bond_length_Å": 0.969}, "ωB97M-V_most_negative_donor's_charge_e": -0.92, "ωB97M-V_levels_eV": {"highest filled": -11.719, "lowest empty": 0.585}, "ωB97M-V_dipole_D": 0.04, "ωB97M-V_SMD_solvation_energy_kJ_per_mol": -61.8, "CCSD_T1_diagnostic": 0.011, "B3LYP-D4_zero_point_energy_kJ_per_mol": 146.7, "symmetry_number": 2, "searched": {"relaxations by the learned potential": 176, "constitutions ranked by DFT": 1, "forms that DFT began to relax": 5}, "its_clusters_with_outer_waters": [{"hydrogen_bonds_given_to_the_outer_waters": 4, "hydrogen_bonds_taken_from_them": 5, "ωB97M-V_charge_on_them_e": 0.13, "ωB97M-V_chemical_potential_less_that_with_no_outer_waters_kJ_per_mol": 3.9}, {"hydrogen_bonds_given_to_the_outer_waters": 4, "hydrogen_bonds_taken_from_them": 5, "ωB97M-V_charge_on_them_e": 0.13, "ωB97M-V_chemical_potential_less_that_with_no_outer_waters_kJ_per_mol": 3.7}, {"hydrogen_bonds_given_to_the_outer_waters": 4, "hydrogen_bonds_taken_from_them": 5, "ωB97M-V_charge_on_them_e": 0.12, "ωB97M-V_chemical_potential_less_that_with_no_outer_waters_kJ_per_mol": 6.5}]}, {"species": "[WO₂(H₃SiO₄)(OH)(H₂O)₂]", "spin": "singlet", "coordination_number": 6, "shape": "distorted octahedral", "opposite_each_other": ["H₂O and O", "H₂O and O", "O of H₃SiO₄ and OH"], "bonds_to_the_centre": [{"donor": "O of H₃SiO₄", "B3LYP-D4_lengths_Å": [1.948], "ωB97M-V_bond_orders": [0.68]}, {"donor": "O", "B3LYP-D4_lengths_Å": [1.732, 1.738], "ωB97M-V_bond_orders": [1.68, 1.64]}, {"donor": "OH", "B3LYP-D4_lengths_Å": [1.933], "ωB97M-V_bond_orders": [0.78]}, {"donor": "H₂O", "B3LYP-D4_lengths_Å": [2.311, 2.404], "ωB97M-V_bond_orders": [0.23, 0.18]}], "ωB97M-V_charges_e": {"W": 2.06, "H₃SiO₄": -0.46, "O, on average": -0.72, "OH": -0.42, "H₂O, on average": 0.13}, "the_ligands'_movable_protons_are_on": {"O": 3}, "most_positive_proton": {"on": "O", "ωB97M-V_charge_e": 0.438, "B3LYP-D4_bond_length_Å": 0.971}, "ωB97M-V_levels_eV": {"highest filled": -10.779, "lowest empty": 0.516}, "ωB97M-V_dipole_D": 18.07, "ωB97M-V_SMD_solvation_energy_kJ_per_mol": -221.4, "CCSD_T1_diagnostic": 0.0187, "B3LYP-D4_zero_point_energy_kJ_per_mol": 306.7, "symmetry_number": 1, "searched": {"relaxations by the learned potential": 660, "constitutions ranked by DFT": 49, "forms that DFT began to relax": 15}, "other_forms": [{"form": "[WO(H₃SiO₄)(OH)₃(H₂O)]", "spin": "singlet", "shape": "octahedral", "donors": {"O of H₃SiO₄": 1, "OH": 3, "O": 1, "H₂O": 1}, "the_ligands'_movable_protons_are_on": {"O": 3}, "free_energy_above_it_with_no_outer_waters_kJ_per_mol": {"ωB97M-V": 14.0, "PBE0-D3(BJ)": 12.8, "r²SCAN-D4": 9.6, "LC-ωPBE-D3(BJ)": 11.9}}, {"form": "[WO₂(H₃SiO₄)(OH)(H₂O)]", "spin": "singlet", "shape": "trigonal bipyramidal", "donors": {"O of H₃SiO₄": 1, "O": 2, "OH": 1, "H₂O": 1}, "the_ligands'_movable_protons_are_on": {"O": 3}, "free_energy_above_it_with_no_outer_waters_kJ_per_mol": {"ωB97M-V": 13.2, "PBE0-D3(BJ)": 8.5, "r²SCAN-D4": 15.3, "LC-ωPBE-D3(BJ)": 11.1}}], "B3LYP-D4_harmonic_wavenumbers_cm⁻¹": "38 71 110 118 133 147 167 180 185 198 210 213 217 235 263 283 287 298 310 331 349 371 380 411 418 440 498 562 585 598 753 769 794 820 845 875 889 897 945 956 1021 1571 1589 3416 3742 3757 3793 3796 3809 3813 3818", "B3LYP-D4_atoms_Å": "W 0.000 0.000 0.000; O -1.234 -0.440 -1.442; Si -1.830 -1.625 -2.361; O -0.493 -2.292 -3.067; O -2.680 -2.754 -1.536; O -2.839 -0.941 -3.443; O -1.172 0.245 1.260; O 0.462 1.597 -0.487; O 1.574 -0.385 1.054; O -0.375 -2.343 0.387; O 1.362 -1.042 -1.548; H -2.220 -3.137 -0.770; H -0.523 -3.179 -3.455; H -3.350 -1.504 -4.045; H -0.648 -2.539 1.299; H 1.589 -1.195 1.587; H 0.905 -1.629 -2.198; H 0.373 -2.936 0.204; H 2.108 -1.542 -1.180", "forms_compared_with_outer_waters": {"about": "Each is from its own search, and as DFT left it. Their free energies are by ωB97M-V and the learned potential's vibrations, and are unsure by about 10 kJ/mol. ", "forms": [{"form": "[WO₂(H₃SiO₄)(OH)(H₂O)₂]", "spin": "singlet", "shape": "octahedral", "donors": {"O of H₃SiO₄": 1, "O": 2, "OH": 1, "H₂O": 2}, "the_ligands'_movable_protons_are_on": {"O": 3}, "free_energy_kJ_per_mol": 0}, {"form": "[WO(H₃SiO₄)(OH)₃(H₂O)]", "spin": "singlet", "shape": "octahedral", "donors": {"O of H₃SiO₄": 1, "OH": 3, "O": 1, "H₂O": 1}, "the_ligands'_movable_protons_are_on": {"O": 3}, "free_energy_kJ_per_mol": 5}]}, "its_clusters_with_outer_waters": [{"hydrogen_bonds_given_to_the_outer_waters": 7, "hydrogen_bonds_taken_from_them": 6, "ωB97M-V_charge_on_them_e": 0.27, "B3LYP-D4_bonds_to_the_centre_Å": {"O of H₃SiO₄": [1.933], "O": [1.743, 1.746], "OH": [1.951], "H₂O": [2.274, 2.316]}, "ωB97M-V_chemical_potential_less_that_with_no_outer_waters_kJ_per_mol": -3.1}], "the_first_cluster's_B3LYP-D4_atoms_Å": "W 0.000 0.000 0.000; O -0.879 -1.189 -1.244; Si -0.847 -2.632 -2.003; O 0.734 -2.916 -2.398; O -1.399 -3.798 -1.014; O -1.772 -2.637 -3.339; O -1.181 0.040 1.282; O -0.310 1.493 -0.850; O 1.567 0.603 0.993; O 0.682 -1.986 0.874; O 1.716 -0.563 -1.450; H -1.767 -3.559 -0.104; H 0.980 -3.095 -3.356; H -1.440 -2.212 -4.173; H 0.314 -2.345 1.722; H 2.384 0.067 0.932; H 1.528 -1.416 -1.911; H 1.382 -2.591 0.534; H 2.588 -0.684 -0.992; O 3.751 -1.097 0.207; H 3.583 -2.059 0.101; H 4.689 -0.958 0.007; O -2.493 -3.320 1.306; H -1.831 -3.254 2.029; H -2.973 -4.171 1.433; O 2.535 -3.545 -0.358; H 2.618 -4.478 -0.112; H 1.993 -3.522 -1.178; O -0.919 -0.338 4.023; H -1.197 -0.146 3.101; H -0.044 0.115 4.074; O -0.756 -1.600 -5.609; H -0.533 -0.628 -5.580; H -1.290 -1.730 -6.408; O -3.088 -5.918 -1.420; H -2.573 -6.708 -1.647; H -2.429 -5.184 -1.387; O 1.485 1.010 3.732; H 1.522 0.887 2.753; H 2.278 0.565 4.067; O -0.464 -2.841 3.140; H -0.010 -3.440 3.751; H -0.598 -1.980 3.622; O -3.864 -5.723 1.225; H -3.470 -6.444 1.740; H -3.603 -5.902 0.289; O -0.157 1.012 -5.467; H 0.359 1.230 -4.646; H 0.401 1.308 -6.202; O 1.283 -3.291 -4.949; H 0.620 -2.665 -5.333; H 2.149 -2.938 -5.203; O 1.222 1.619 -3.206; H 1.642 0.818 -2.836; H 0.577 1.829 -2.499"}], "run_times": ["a search by a learned potential (OrbMol-v2, with a cheap continuum), with single points by B3LYP-D4 in C-PCM water in PySCF, 3 runs (3 to 13 atoms): 18 to 95 s each on 8 vCPUs (AMD EPYC, Intel Xeon).", "relaxation of the likeliest forms by B3LYP-D4 in C-PCM water, in PySCF, 4 runs (13 to 19 atoms): 222 to 638 s each on 8 vCPUs (AMD EPYC, Intel Xeon).", "a search by a learned potential (OrbMol-v2, with a cheap continuum), with single points and forces by B3LYP-D4 in C-PCM water in PySCF (16 atoms): 152 s on 8 vCPUs (AMD EPYC).", "relaxation of the likeliest forms by B3LYP-D4 in C-PCM water, in PySCF, 2 runs (3 to 9 atoms): 17 to 154 s each on 4 vCPUs (AMD EPYC).", "vibrations by B3LYP-D4 in C-PCM water, in PySCF, 4 runs (3 to 10 atoms): 5 to 236 s each on 4 vCPUs (AMD EPYC).", "def2-TZVPD single points in PySCF, in four functionals in SMD water, and in ωB97M-V also in C-PCM and a vacuum, 16 runs (3 to 19 atoms): 11 to 933 s each on 4 vCPUs (AMD EPYC, Intel Xeon).", "vibrations by B3LYP-D4 in C-PCM water, in PySCF, 4 runs (13 to 19 atoms): 216 to 703 s each on 16 vCPUs (AMD EPYC, Intel Xeon).", "a search for forms with more bound waters by a learned potential (OrbMol-v2, with a cheap continuum), with single points by B3LYP-D4 in C-PCM water in PySCF, 2 runs (16 to 22 atoms): 46 to 55 s each on 8 vCPUs (AMD EPYC, Intel Xeon).", "a search of outer waters by a learned potential (OrbMol-v2, with a cheap continuum), 8 runs (45 to 55 atoms): 722 to 1,088 s each on 32 vCPUs (AMD EPYC).", "relaxation with outer waters by B3LYP-D4 in C-PCM water, in PySCF, 13 runs (45 to 55 atoms): 342 to 1,605 s each on 16 vCPUs (AMD EPYC, Intel Xeon).", "a search of outer waters by a learned potential (OrbMol-v2, with a cheap continuum), with a closed-shell stand-in for the centre, 5 runs (49 to 55 atoms): 1,428 to 1,716 s each on 32 vCPUs (AMD EPYC).", "vibrations with outer waters by B3LYP-D4 in C-PCM water, in PySCF, 12 runs (45 to 55 atoms): 1,237 to 2,323 s each on 32 vCPUs (AMD EPYC, Intel Xeon).", "def2-TZVPD single points in PySCF, in three functionals in SMD water, 6 runs (45 to 49 atoms): 561 to 1,209 s each on 16 vCPUs (AMD EPYC, Intel Xeon).", "a search by a learned potential (OrbMol-v2, with a cheap continuum), with single points by B3LYP-D4 in C-PCM water in PySCF (22 atoms): 216 s on 16 vCPUs (AMD EPYC).", "a search by a learned potential (OrbMol-v2, with a cheap continuum), with single points and forces by B3LYP-D4 in C-PCM water in PySCF, 2 runs (22 atoms): 334 to 350 s each on 16 vCPUs (AMD EPYC).", "def2-TZVPD single points in PySCF, in three functionals in SMD water, 2 runs (55 atoms): 883 to 894 s each on 32 vCPUs (AMD EPYC, Intel Xeon)."]}